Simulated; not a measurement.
{"formula": "Ba2YBiO6", "space_group": "Pn-3", "property": "phonon spectrum", "method": {"name": "harmonic phonons by finite displacements in r²SCAN", "program": "Our DFT code for the forces and phonopy 4.13 for the interpolation, with our own scripts for the force constants and sums", "known_error": "In our tests of r²SCAN, 11 of 136 crystals with a measured structure had an imaginary mode, and in 7 crystals whose lowest mode was at 20i to 73i cm⁻¹, VASP's lay within 9 cm⁻¹ of it."}, "notes": ["The force constants are from frozen waves at 4 distinct wavevectors, on a superlattice that is at least 17 Å across.", "The LO–TO splitting is from Born charges and ε∞ found by perturbation theory in our DFT code with r²SCAN.", "The zone's boundary is listed only where a wave doubles the cell.", "The dispersion's lines are in the reciprocal axes of the conventional cell, and run from Γ up to the wave that doubles the primitive cell. A point with * is interpolated, which is least sure for the lowest branches, and can make a real mode imaginary. At ζ = 0 the longitudinal modes have their shift for that direction. Only the lowest and the highest modes are listed, and … stands for the rest.", "A negative frequency is an imaginary one.", "The vibrations are calculated without spin–orbit coupling, which can shift them with such heavy atoms.", "The remaining notes are on the crystal's structure and ground state.", "The gap in r²SCAN is typically 20 to 30% too narrow, by our tests."], "caution": "Some of these results are doubtful; see the notes after them.", "values": {"has_imaginary_modes": true, "most_imaginary_frequency_cm-1": -72, "most_imaginary_at": "Γ", "highest_frequency_cm-1": 706, "optical_frequencies_at_gamma_cm-1": [-72, -72, -72, -14, -14, 60, 60, 60, 66, 66, 66, 72, 72, 72, 74, 74, 74, 78, 78, 78, 90, 90, 90, 92, 92, 92, 94, 94, 94, 98, 98, 98, 102, 123, 123, 123, 125, 125, 125, 179, 179, 179, 186, 186, 186, 189, 189, 189, 189, 194, 194, 197, 197, 197, 204, 204, 204, 214, 214, 214, 217, 217, 217, 224, 224, 230, 230, 230, 244, 254, 254, 254, 265, 265, 265, 276, 276, 276, 296, 296, 296, 297, 297, 297, 326, 326, 326, 363, 373, 373, 380, 389, 389, 537, 537, 538, 538, 538, 559, 559, 559, 562, 562, 562, 562, 562, 562, 564, 564, 564, 664, 664, 664, 700, 700, 700, 706], "frequencies_at_zone_boundary_cm-1": {"X": [-43, -43, 47, 47, 51, 51, 64, 64, 65, 65, 67, 67, 74, 74, 79, 79, 81, 81, 83, 83, 84, 84, 85, 85, 87, 87, 96, 96, 97, 97, 107, 107, 109, 109, 110, 110, 113, 113, 121, 121, 127, 127, 132, 132, 152, 152, 179, 179, 192, 192, 192, 192, 197, 197, 202, 202, 204, 204, 208, 208, 217, 217, 218, 218, 219, 219, 221, 221, 239, 239, 251, 251, 256, 256, 261, 261, 268, 268, 279, 279, 285, 285, 288, 288, 314, 314, 316, 316, 349, 349, 370, 370, 376, 376, 380, 380, 525, 525, 537, 537, 543, 543, 561, 561, 561, 561, 562, 562, 563, 563, 563, 563, 664, 664, 674, 674, 697, 697, 703, 703], "R": [59, 61, 61, 61, 65, 65, 65, 71, 71, 71, 73, 73, 75, 75, 75, 75, 75, 76, 76, 76, 76, 83, 83, 83, 92, 92, 92, 106, 106, 106, 110, 110, 112, 112, 112, 118, 118, 124, 124, 124, 134, 138, 138, 138, 148, 150, 150, 150, 159, 159, 159, 180, 206, 206, 206, 207, 215, 215, 215, 215, 215, 217, 217, 221, 221, 221, 223, 223, 223, 236, 236, 236, 269, 269, 269, 276, 276, 276, 279, 279, 292, 292, 292, 300, 300, 301, 301, 301, 358, 361, 366, 366, 366, 370, 370, 370, 518, 518, 518, 518, 518, 518, 518, 518, 571, 571, 571, 572, 572, 572, 572, 572, 679, 679, 679, 679, 699, 699, 699, 699], "M": [59, 59, 60, 60, 62, 62, 62, 62, 69, 69, 72, 72, 72, 72, 78, 78, 80, 80, 81, 81, 84, 84, 87, 87, 98, 98, 101, 101, 102, 102, 103, 103, 110, 110, 115, 115, 118, 118, 119, 119, 127, 127, 138, 138, 145, 145, 146, 146, 177, 177, 185, 185, 202, 202, 202, 202, 212, 212, 214, 214, 215, 215, 216, 216, 224, 224, 224, 224, 244, 244, 253, 253, 258, 258, 259, 259, 265, 265, 266, 266, 299, 299, 300, 300, 304, 304, 308, 308, 359, 359, 364, 364, 372, 372, 375, 375, 518, 518, 518, 518, 542, 542, 542, 542, 562, 562, 562, 562, 572, 572, 572, 572, 674, 674, 674, 674, 700, 700, 700, 700]}, "dispersion_cm-1": {"(ζ, 0, 0)": {"ζ = 0": [-72, -72, -72, -14, -14, 0, 0, 0, 60, 60, 61, 66, 66, 66, 72, 72, 74, 74, 74, 74, 78, 78, 80, 90, 90, 91, 92, 92, 92, 94, 94, "…", 564, 564, 664, 664, 664, 664, 700, 700, 700, 706], "ζ = 1/4*": [-65, -40, -40, -19, 29, 29, 50, 56, 60, 62, 64, 64, 65, 67, 71, 73, "…", 664, 669, 669, 699, 699, 701, 705], "ζ = 1/2": [-43, -43, 47, 47, 51, 51, 64, 64, 65, 65, 67, 67, 75, 75, 79, 79, 81, 81, 83, 83, 84, 84, 85, 85, 87, 87, 96, 96, 97, 97, "…", 563, 563, 664, 664, 674, 674, 697, 697, 703, 703]}, "(ζ, ζ, 0)": {"ζ = 0": [-72, -72, -72, -14, -14, 0, 0, 0, 60, 60, 61, 66, 66, 66, 72, 72, 74, 74, 74, 74, 78, 78, 80, 90, 90, 91, 92, 92, 92, 94, 94, "…", 564, 564, 664, 664, 664, 664, 700, 700, 700, 706], "ζ = 1/4*": [-46, 18, 25, 29, 40, 53, 56, 62, 62, 63, 64, 66, 66, 70, 71, "…", 672, 698, 700, 700, 704], "ζ = 1/2": [59, 59, 60, 60, 62, 62, 62, 62, 69, 69, 72, 72, 72, 72, 78, 78, 80, 80, 81, 81, 84, 84, 87, 87, 98, 98, 101, 101, 102, 102, "…", 572, 572, 572, 572, 674, 674, 674, 674, 700, 700, 700, 700]}, "(ζ, ζ, ζ)": {"ζ = 0": [-72, -72, -72, -14, -14, 0, 0, 0, 60, 60, 61, 66, 66, 66, 72, 72, 74, 74, 74, 74, 78, 78, 80, 90, 90, 91, 92, 92, 92, 94, 94, "…", 564, 564, 664, 664, 664, 664, 700, 700, 700, 706], "ζ = 1/4*": [-24, 42, 42, 47, 47, 62, 62, 62, 64, 64, 66, 68, 68, 68, 75, 75, 76, 76, 77, 79, 82, 84, "…", 673, 673, 673, 699, 699, 699, 703], "ζ = 1/2": [59, 61, 61, 61, 65, 65, 65, 71, 71, 71, 73, 73, 75, 75, 75, 75, 75, 76, 76, 76, 76, 83, 83, 83, 92, 92, 92, 106, 106, 106, 110, 110, 112, 112, 112, 118, 118, "…", 572, 572, 572, 679, 679, 679, 679, 699, 699, 699, 699]}}, "density_of_states": {"bin_width_cm-1": 40, "percent_of_modes": [1, 14, 15, 8, 7, 13, 8, 6, 2, 5, 0, 0, 1, 6, 7, 0, 3, 3], "percent_imaginary": 0.9}, "mean_frequency_cm-1": null, "zero_point_energy_meV_per_atom": null, "vibrational_entropy_J_per_K_mol_atoms": null, "isochoric_heat_capacity_J_per_K_mol_atoms": null}, "structure": {"origin_choice": 2, "cell": {"a": 8.601}, "sites": [["Ba", "2a", 0.25, 0.25, 0.25], ["Ba", "6d", 0.25, 0.75, 0.75], ["Y", "4b", 0, 0, 0], ["Bi", "4c", 0.5, 0.5, 0.5], ["O", "24h", 0.014, 0.515, 0.7573]], "relaxed_in": "r²SCAN", "starting_structure": "a calculated one from the Materials Project"}, "ground_state": {"method": "r²SCAN", "program": "our DFT code", "energy_above_hull_meV_per_atom": 5, "magnetic_order": "none"}, "notes_on_the_results": {"notes": ["There are imaginary modes at 2 of the 4 wavevectors that were calculated. The lowest calculated mode is 72i cm⁻¹ at Γ. It has 94% of its kinetic energy on O. O moves furthest. So the crystal would distort at 0 K, unless zero-point motion prevents it. Heat can make such a structure stable, which harmonic phonons can't show.", "The optical frequencies at Γ are without the shift of the longitudinal modes, which takes none above the highest.", "The sums over the modes don't count as values, since they need every mode to be real. With every imaginary mode, which is 0.9% of all, taken as a real one of the same size, the sums over the zone give a mean frequency of 261 cm⁻¹, a zero-point energy of 48.6 meV per atom, and at 298 K an entropy of 28.4 and a heat capacity of 21.1 J/(K·mol of atoms). The lowest gap in the spectrum runs from 389 to 518 cm⁻¹.", "The remaining notes are on the crystal's structure and ground state.", "The crystal lies 5 meV per atom above another structure of this formula, one built by analogy with a form of Ba₂TbBiO₆, in space group C2/m."]}, "run_times": {"this_property": ["Our DFT code, r²SCAN single point (40 atoms, 32 k-points): 25 s on 4 vCPUs (Intel Xeon).", "Our DFT code, r²SCAN single point, 51 runs: from 17 s (40 atoms, 32 k-points) to 2.2 min (80 atoms, 16 k-points) on 16 vCPUs, summing to 55 min.", "Our DFT code, r²SCAN DFPT permittivity and Born charges with their ground state (40 atoms, 32 k-points, further k-points of its own for the field's response): 40 s on 16 vCPUs (Intel Xeon).", "phonopy, phonon spectrum and thermal properties from given force constants (40 atoms): 5 s on 4 vCPUs (AMD EPYC).", "phonopy, phonon density of states from given force constants (40 atoms): 3 s on 4 vCPUs (AMD EPYC).", "phonopy, phonon dispersion from given force constants (40 atoms): 2 s on 4 vCPUs (AMD EPYC).", "Together these used 15 vCPU-hours."]}}